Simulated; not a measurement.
{"formula": "BeSiN2", "space_group": "Pna2_1", "property": "relaxed structure and ground state", "method": {"name": "vdW-DF-cx", "program": "VASP 6.6.1", "in_general": "The crystal is relaxed with density functional theory in VASP, a plane-wave PAW code, using vdW-DF-cx, a nonlocal van der Waals functional, with spin. DFT starts from a learned potential's guess (PET-MAD or PET-OMat) where that lies near the starting structure, and from the starting structure too where the guess goes far. A few collinear magnetic orders are tried wherever a moment survives, and the relaxation keeps the starting symmetry unless such an order lowers it. All this is at 0 K, for perfectly ordered crystals, without zero-point energy, spin–orbit coupling or a Hubbard U. VASP gives the energies, forces and stresses, and our own optimiser moves the atoms and the cell, with the stress corrected for the finite cutoff."}, "structure": {"cell": {"a": 4.987, "b": 5.76, "c": 4.69}, "sites": [["Be", "4a", 0.0826, 0.1252, 0], ["Si", "4a", 0.0854, 0.6251, -0.0005], ["N", "4a", 0.0839, 0.1273, 0.3783], ["N", "4a", 0.0799, 0.6229, 0.3747]], "relaxed_in": "vdW-DF-cx", "starting_structure": "a measured one from the Crystallography Open Database", "before_relaxation": {"space_group": "Pna2_1", "cell": {"a": 4.977, "b": 5.747, "c": 4.674}, "sites": [["Be", "4a", 0.083, 0.125, 0], ["Si", "4a", 0.083, 0.625, 0], ["N", "4a", 0.083, 0.125, 0.376], ["N", "4a", 0.083, 0.625, 0.376]]}}, "values": {"volume_Å3_per_atom": 8.42, "density_g_per_cm3": 3.21, "formation_energy_eV_per_atom": -1.366, "band_gap_eV": 5.06, "least_direct_gap_eV": 5.22, "magnetic_order": "none"}, "measured": ["Measured at an unlisted temperature: a = 4.977 Å, b = 5.747 Å and c = 4.674 Å (Eckerlin, Zeitschrift für anorganische und allgemeine Chemie 353, 225, 1967; COD 1535904). The relaxed volume is 0.8% larger. In the measured cell, the relaxed fractional coordinates put every atom within 0.03 Å of its measured place."], "notes_on_the_results": {"notes": ["Relaxed BeSiN₂: space group Pna2_1, 16 atoms in the primitive cell, 8.42 Å³ per atom, 3.21 g/cm³", "Neighbours: Be has 4 N (1 at 1.76, 2 at 1.77 and 1 at 1.78 Å) [BeN₄ tetrahedron]. Si has 4 N (1 at 1.74, 2 at 1.75 and 1 at 1.76 Å) [SiN₄ tetrahedron]. N1 has 2 Si at 1.74 and 1.75 Å and 2 Be at 1.77 Å. N2 has 2 Si at 1.75 and 1.76 Å and 2 Be at 1.76 and 1.78 Å. The shortest Be–Si distance is 2.87 Å, Be–Be 2.87 Å and Si–Si 2.88 Å.", "Formation energy: −1.366 eV per atom, from hcp Be (space group P6_3/mmc), Si (space group Fd-3m) and N₂ molecules.", "Magnetism: no moments survive from a start with parallel spins.", "Band gap (vdW-DF-cx): 5.06 eV, indirect, from Γ to a point near k = (0, 0.35, 0). The least direct gap is 5.22 eV, at a point near k = (0, 0.28, 0). Here k is in the reciprocal axes of the conventional cell."]}, "run_times": {"this_calculation": ["VASP, vdW-DF-cx single point, 2 runs (16 atoms): 25 s (150 k-points) and 29 s (36 k-points, spin-polarised, light settings) on 32 vCPUs (AMD EPYC).", "The learned potential PET-OMat, finite-difference Hessian to precondition DFT's relaxation (16 atoms): 17 s on 4 vCPUs (AMD EPYC).", "VASP, vdW-DF-cx relaxation (16 atoms, 36 k-points, 3 steps): 65 s on 32 vCPUs (AMD EPYC).", "VASP, vdW-DF-cx single point with band energies (16 atoms, 72 k-points, bands at 133 k-points): 67 s on 32 vCPUs (AMD EPYC).", "Together these used 1.7 vCPU-hours."]}}